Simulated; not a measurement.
{"formula": "Y2Rh3Cu", "space_group": "R-3m", "property": "plasma frequency and Fermi velocity", "method": {"name": "r²SCAN", "program": "The DFT code and BoltzTraP2 26.3.1", "known_error": "In our tests on 28 metals, its plasma frequencies missed the measured ones by 13% in the median and were mostly too high, most of all in the magnets Fe and FeSn, at 1.7 and 2.6 times the measured."}, "notes": ["BoltzTraP2 interpolated the bands from 580 irreducible k-points. The sums over the Fermi surface are at 300 K, without spin–orbit coupling. The plasma frequency is Drude's, unscreened. All electrons are taken to have one mean free path λ, which isn't calculated. Correlations that make electrons heavier are left out."], "structure": {"cell": {"a": 5.406, "c": 12.239}, "sites": [["Y", "6c", 0, 0, 0.372], ["Rh", "9d", 0.5, 0, 0.5], ["Cu", "3a", 0, 0, 0]], "relaxed_in": "r²SCAN", "starting_structure": "a calculated one from the Alexandria database"}, "values": {"plasma_frequency_eV": 4.02, "rms_fermi_velocity_1e5_m_per_s": 3.76, "resistivity_times_mean_free_path_1e-16_ohm_m2": 12.2, "lowest_plasma_frequency_eV": 4.0, "highest_plasma_frequency_eV": 4.07, "resistivity_times_mean_free_path_along_best_axis_1e-16_ohm_m2": 12.2, "resistivity_times_mean_free_path_along_worst_axis_1e-16_ohm_m2": 12.2}, "ground_state": {"method": "r²SCAN", "program": "dft", "energy_above_hull_meV_per_atom": 24, "magnetic_order": "none"}, "notes_on_the_results": {"notes": ["The plasma frequency is 4.00 eV in the ab plane and 4.07 along c, with a root mean square of 4.02. On their own k-mesh, these sums have 0.75 states per eV and atom at the Fermi level."]}, "run_times": {"this_property": ["r²SCAN single point with band energies, 4 runs (6 atoms, 484 k-points): from 12 s (bands at 85 k-points) to 23 s (bands at 320 k-points) on 4 vCPUs (AMD EPYC), summing to 72 s.", "r²SCAN single point with band energies (6 atoms, 484 k-points, bands at 580 k-points): 7 s on 16 vCPUs (AMD EPYC).", "BoltzTraP2, band interpolation and Boltzmann transport, 3 runs (6 atoms, 6 bands): from 4 s (85 irreducible k-points) to 6 s (580 irreducible k-points) on 4 vCPUs (AMD EPYC), summing to 14 s.", "Together these used 7.6 vCPU-minutes."]}}